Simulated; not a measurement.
{"formula": "Co2(TeO3)F2", "space_group": "Pnma", "property": "surface energy and band edges", "of": {"face": "(0 1 0)", "termination": "F, with Co at 0.25 Å beneath it as cut"}, "method": {"name": "r²SCAN+U (U = 2.3 eV on Co) on a slab, with HSE06 for the band edges that are marked so", "program": "dft", "known_error": "Magnets with a gap are untested, and on ten faces of other crystals ionisation energies were on average 0.8 eV too low in r²SCAN and 0.4 eV off in HSE06, and up to 1.7 and 1.1 too low. No slab in those tests had a U."}, "notes": ["The slab was started in the crystal's magnetic order, and no other was tried at the face.", "The moments are sizes, for each element's outermost atoms, however deep those lie. Each is within a sphere whose radius is about 0.4 of its atom's shortest bond, so a change in that bond at the face changes the value by that alone.", "The cut breaks 10.2 Co–F (2.16 Å) and 10.2 Co–O (2.08 Å) bonds per nm², for the two new faces together.", "The slab is bare and stoichiometric. A learned potential (PET-OMat) chose its cut and starting positions, from which r²SCAN+U relaxed it, with its middle held. A reconstruction may have been missed.", "The values leave out spin–orbit coupling.", "The remaining notes are on the crystal's structure and ground state.", "In our tests on oxides, the gap in r²SCAN with a U missed measured ones by 0.5 eV on average, and was about as often too wide as too narrow.", "r²SCAN+U can choose the wrong magnetic order, or give one to a crystal that really has none."], "caution": "Some of these results are doubtful; see the notes after them.", "values": {"surface_energy_J_per_m2": 0.8, "ionisation_energy_eV": 6.65, "electron_affinity_eV": 3.14, "ionisation_energy_hse06_eV": 7.17, "electron_affinity_hse06_eV": 2.77, "gap_at_face_eV": 3.51, "tensile_surface_stress_averaged_over_directions_N_per_m": 1.3, "outer_atoms_move_out_from_slab_middle_A": {"F": 0.0}, "moment_within_spheres_of_topmost_atoms_μB": {"Co": 2.52}, "their_moment_within_spheres_in_the_crystal_μB": {"Co": 2.62}}, "structure": {"cell": {"a": 7.444, "b": 10.227, "c": 5.291}, "sites": [["Co", "8d", 0.0866, 0.0666, 0.2422], ["Te", "4c", 0.3013, 0.25, 0.6817], ["O", "4c", 0.1467, 0.25, 0.3935], ["O", "8d", 0.0407, 0.6166, 0.0842], ["F", "8d", 0.1619, 0.5419, 0.5752]], "relaxed_in": "r²SCAN+U (U = 2.3 eV on Co)", "starting_structure": "a measured one from the Crystallography Open Database", "slab": {"atoms": 64, "thickness_A": 20.5, "surface_cell": {"a": 5.29, "b": 7.44, "gamma": 90.0}}}, "ground_state": {"method": "r²SCAN+U", "program": "dft", "energy_above_hull_meV_per_atom": 0, "magnetic_order": "antiferromagnetic"}, "notes_on_the_results": {"notes": ["In HSE06 the crystal and the slab may have their open shells in different states, so its band edges are less sure.", "In the slab's middle, the orbitals that have a U started from the crystal's own filling. Near its faces they went on from a thinner slab's, which had started from that too. The free atoms were slightly shaken. Some or all of the outer Co ions ended in another filling than the crystal's. The outer ions' other fillings weren't searched, and one may lie lower.", "Another cut of this face gives 0.74 J/m²."]}, "run_times": {"this_property": ["The learned potential PET-OMat, first guess at the structure, which DFT may not use (32 atoms): 9 s on 4 vCPUs (Intel Xeon).", "The learned potential PET-OMat, screening and relaxations of candidate slabs, 4 runs: from 77 s (at most 96 atoms, 1 face) to 8.8 min (at most 96 atoms, 10 faces) on 16 vCPUs (AMD EPYC), summing to 19 min.", "r²SCAN+U relaxation in a fixed cell, 11 runs (spin-polarised): from 59 s (32 atoms, 30 k-points, 5 steps) to 14 min (160 atoms, 6 k-points, cell with vacuum, 6 steps) on 16 vCPUs (AMD EPYC), summing to 55 min.", "r²SCAN+U single point, 15 runs (spin-polarised): from 17 s (32 atoms, 6 k-points, cell with vacuum) to 8.6 min (160 atoms, 6 k-points, cell with vacuum) on 16 vCPUs, summing to 21 min.", "r²SCAN+U single point with band energies, 5 runs (spin-polarised): from 12 s (32 atoms, 18 k-points, bands at 1 k-point) to 15 min (160 atoms, 6 k-points, bands at 17 k-points, cell with vacuum) on 16 vCPUs (AMD EPYC), summing to 28 min.", "r²SCAN+U single point with band energies (32 atoms, 16 k-points, bands at 1 k-point, spin-polarised): 44 s on 4 vCPUs (AMD EPYC).", "HSE06 single point with band energies (32 atoms, 18 k-points, bands at 1 k-point, spin-polarised): 1.7 min on 16 vCPUs (AMD EPYC).", "HSE06 single point, out of memory (96 atoms, 4 k-points, spin-polarised, cell with vacuum): 54 s on 16 vCPUs (AMD EPYC).", "HSE06 single point, 2 runs (32 atoms, 6 k-points, spin-polarised, cell with vacuum): 31 to 34 min each on 16 vCPUs (AMD EPYC).", "HSE06 single point (64 atoms, 4 k-points, spin-polarised, cell with vacuum): 2.7 h on 32 vCPUs (AMD EPYC).", "Together these used 136 vCPU-hours.", "These runs were for 4 cuts of its faces together."]}}